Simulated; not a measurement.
{"formula": "KNaMg2Si4O10F2", "space_group": "C2/m", "property": "Bader charges", "method": {"name": "r²SCAN, with Bader's analysis of the density", "program": "our DFT code", "known_error": "In our tests on over 100 crystals, our DFT code's and VASP's mean charges of an element differed by 0.01 e in the median, and by about 0.3 e at most, in perchlorates, where our DFT code's match a calculation with all the electrons."}, "notes": ["A Bader charge is not an oxidation state: in a salt it's usually smaller, and in an alloy it also counts how the atoms share the space.", "Our own script averages the atoms' charges, and gives any maximum of the density on a bond between two like atoms of a non-metal or metalloid to those atoms.", "The remaining notes are on the crystal's structure and ground state.", "The gap in r²SCAN is typically 20 to 30% too narrow, by our tests."], "structure": {"cell": {"a": 5.291, "b": 9.079, "c": 10.238, "beta": 101.25}, "sites": [["K", "2a", 0, 0, 0], ["Na", "2d", 0, 0.5, 0.5], ["Mg", "4h", 0, 0.1659, 0.5], ["Si", "8j", 0.0816, 0.33, 0.2259], ["O", "4i", 0.447, 0, 0.8307], ["O", "8j", 0.1407, 0.3187, 0.3833], ["O", "8j", 0.1909, 0.2473, 0.8403], ["F", "4i", 0.0945, 0, 0.3913]], "relaxed_in": "r²SCAN", "starting_structure": "a calculated one from the Materials Project"}, "values": {"mean_charges_e": {"K": 0.91, "Na": 0.87, "Mg": 1.77, "Si": 3.33, "O": -1.69, "F": -0.91}, "mean_basin_volumes_Å3": {"K": 20.8, "Na": 6.9, "Mg": 4.4, "Si": 2.8, "O": 16.2, "F": 15.5}}, "ground_state": {"method": "r²SCAN", "program": "our DFT code", "energy_above_hull_meV_per_atom": 0, "magnetic_order": "none"}, "run_times": {"this_property": ["Our DFT code, r²SCAN single point with Bader charges (20 atoms, 144 k-points): 12 s on 16 vCPUs (AMD EPYC)."]}}